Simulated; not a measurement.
{"material": "CaGe on GaN(0001)", "family": "contacts to nitride semiconductors", "design": {"semiconductor": "GaN", "face": "(0001)", "contact": "CaGe"}, "name": "CaGe on GaN(0001)", "semiconductor": "GaN", "semiconductor_face": "(0001)", "contact": "CaGe", "contact_structure": "CrB type", "contact_space_group": "Cmcm", "spin": "none, so any magnetic order is left out", "terminating_element": null, "segregated_element": null, "method": "Periodic cells of alternating semiconductor and contact, each with two interfaces and its own orientation of the contact, which takes the strain. The learned potential PET-MAD chose each cell's endings and arrangement. Our DFT code then relaxed all but the semiconductor's middle in r²SCAN (PAW, 480 eV). A barrier joins r²SCAN's Fermi level to the bulk's HSE06 band edges through the electrostatic potential in that middle, with spin–orbit coupling in the valence edge. It is the named face's, and the interface energy is the mean of that face's and the opposite one's. The interface energy is against the bulk semiconductor and the strained contact, whose strain energy is the learned potential's, at the chemical potentials given, which are in the middle of any range that is left free, and against the pure element for any added atoms. That with no reservoir has each cell at the potentials that favour it least, of those that the two crystals allow. A relaxation has settled once its forces are under 0.12 eV/Å and the next step promises under 0.03 eV, or once they are under 0.35 eV/Å and two steps have gained under 0.03 eV.", "check_against_measurements": {"summary": "This method failed its comparison with measurements on such contacts. Against published electron barriers of 13 contacts on GaN and AlN, it was 1.16 eV off (root mean square), though studies of n-type and p-type layers differ by more than that among themselves. Within one study, the difference between two contacts was 1.00 eV off, which is worse than the 0.42 eV of predicting none. AlGaN₂, BN, most compounds and interface energies are unchecked. That comparison came before the search was made to favour stoichiometric faces, and a rerun of most of its cases was still worse than predicting none. The calculated gaps of GaN and AlN are 3.15 and 5.61 eV, against a measured 3.43 (Liu et al., MRS Proceedings) and 6.02 (Physical Review B 82, 075208, 2010). So these values are this method's, and aren't known to be a real contact's.", "properties": {}}, "notes": ["on this polar face the barrier is rough, as the potential's slope in the semiconductor's middle is followed in a straight line to the face", "every interface is clean and at 0 K; the search lets the outer 3 to 4 Å of each crystal mix, which for a reactive metal can take up most or all of the contact, as that may be only 11 Å thick", "the search is short and can miss the lowest arrangement, and the barriers have no image lowering or band bending", "the k-mesh is shifted to leave out the zone's centre, so states at a band's very edge aren't sampled; a negative barrier means that the Fermi level lies in the band, and its size is rough", "VASP supplied the band edges' small steps from the k-mesh to the true extrema, and the spin–orbit shift", "in choosing the cells, any more or less N than a stoichiometric face has was priced at whichever end of the semiconductor's range of chemical potentials favours it least", "the search could add or remove outer atoms, so the element that meets the contact needn't be the one that usually ends this face"], "electron_barrier_eV": 0.86, "hole_barrier_eV": 2.29, "hse06_band_gap_eV": 3.15, "interface_energy_J_per_m2": 1.08, "interface_energy_with_no_reservoir_J_per_m2": 1.53, "values_are": "means over the cells", "cells_without_a_result": 0, "barrier_standard_error_eV": 0.3, "barrier_standard_error_is": "from these cells' scatter", "chemical_potentials_against_the_elements_eV": {"Ga": -0.65, "N": -0.65, "Ca": -0.76, "Ge": -0.76}, "cells": [{"contact_face": "(110)", "contact_strains_percent": [6.1, -5.7], "area_angstrom2": 70.4, "formula": "Ca24Ga64Ge18N66", "electron_barrier_eV": 1.47, "hole_barrier_eV": 1.68, "interface_energy_J_per_m2": 0.79, "rough_electron_barrier_at_the_opposite_face_eV": 0.35, "depth_of_the_deepest_atom_whose_bonding_differs_from_the_bulks_angstrom": 5.2, "k_mesh": [6, 2, 1], "largest_force_eV_per_angstrom": 0.054, "relaxation_settled": true, "thickest_mixed_layer_angstrom": 0.0, "contact_atoms": 42, "contact_atoms_over_3.6_angstrom_from_the_semiconductors": 29, "structure_from_the_learned_potential": {"lattice_angstrom": [[0.0, 5.523, 0.0], [-12.754, 0.0, 0.0], [-1.55, -0.866, 36.346]], "species": ["Ge", "Ge", "Ge", "Ge", "Ge", "Ge", "Ca", "Ca", "Ca", "Ca", "Ca", "Ca", "N", "N", "N", "N", "N", "N", "N", "N", "Ga", "Ga", "Ga", "Ga", "Ga", "Ga", "Ga", "Ga", "N", "N", "N", "N", "N", "N", "N", "N", "Ga", "Ga", "Ga", "Ga", "Ga", "Ga", "Ga", "Ga", "N", "N", "N", "N", "N", "N", "N", "N", "Ga", "Ga", "Ga", "Ga", "Ga", "Ga", "Ga", "Ga", "N", "N", "N", "N", "N", "N", "N", "N", "Ga", "Ga", "Ga", "Ga", "Ga", "Ga", "Ga", "Ga", "N", "N", "N", "N", "N", "N", "N", "N", "Ga", "Ga", "Ga", "Ga", "Ga", "Ga", "Ga", "Ga", "N", "N", "N", "N", "N", "N", "N", "N", "Ga", "Ga", "Ga", "Ga", "Ga", "Ga", "Ga", "Ga", "N", "N", "N", "N", "N", "N", "N", "N", "Ga", "Ga", "Ga", "Ga", "Ga", "Ga", "Ga", "Ga", "N", "Ga", "N", "Ga", "N", "Ga", "Ga", "Ga", "Ga", "N", "N", "N", "N", "Ga", "N", "Ga", "Ca", "N", "N", "Ca", "Ca", "Ca", "Ca", "Ca", "Ge", "Ge", "Ge", "Ge", "Ge", "Ge", "Ca", "Ca", "Ca", "Ca", "Ca", "Ca", "Ge", "Ge", "Ge", "Ge", "Ge", "Ge", "Ca", "Ca", "Ca", "Ca", "Ca", "Ca"], "cartesian_positions_angstrom": [[-4.781, 0.291, -14.943], [-0.505, 0.285, -14.911], [-9.055, 0.287, -14.913], [-11.155, 4.213, -14.673], [-6.949, 4.175, -14.579], [-2.612, 4.179, -14.569], [-7.031, 1.234, -12.732], [-2.527, 1.238, -12.728], [-11.155, 0.974, -12.557], [-4.781, 4.199, -12.461], [-9.224, 3.809, -12.46], [-0.331, 3.809, -12.457], [-11.156, 2.726, -10.89], [-12.75, 5.49, -10.828], [-9.563, 5.489, -10.829], [-7.942, 2.733, -10.797], [-1.616, 2.733, -10.795], [-3.241, 0.035, -10.749], [-6.318, 0.035, -10.752], [-4.778, 2.83, -10.63], [-9.524, 1.8, -10.09], [-0.033, 1.8, -10.089], [-11.156, 4.554, -10.079], [-7.888, 4.616, -10.075], [-1.67, 4.615, -10.074], [-3.223, 1.877, -10.004], [-6.334, 1.877, -10.006], [-4.779, 4.679, -9.876], [-9.564, 1.832, -8.149], [-12.749, 1.832, -8.148], [-11.156, 4.584, -8.145], [-7.961, 4.604, -8.129], [-1.598, 4.604, -8.128], [-3.182, 1.848, -8.069], [-6.378, 1.848, -8.07], [-4.78, 4.624, -7.987], [-9.565, 5.515, -7.486], [-12.748, 5.515, -7.486], [-11.156, 2.746, -7.484], [-1.579, 2.766, -7.466], [-7.98, 2.766, -7.466], [-4.78, 2.759, -7.418], [-3.163, 0.016, -7.416], [-6.397, 0.016, -7.416], [-9.568, -0.001, -5.535], [-11.158, 2.758, -5.534], [-6.387, 0.003, -5.484], [-7.979, 2.764, -5.518], [-3.175, 0.003, -5.484], [-4.781, 2.76, -5.483], [0.006, -0.001, -5.534], [-1.583, 2.764, -5.518], [-11.158, 4.599, -4.876], [0.006, 1.838, -4.872], [-7.981, 4.601, -4.863], [-9.568, 1.838, -4.872], [-4.781, 4.607, -4.86], [-6.383, 1.847, -4.858], [-1.581, 4.601, -4.863], [-3.179, 1.848, -4.858], [-11.16, 4.602, -2.917], [0.0, 1.841, -2.917], [-7.971, 4.602, -2.917], [-9.565, 1.841, -2.917], [-4.783, 4.602, -2.917], [-6.377, 1.841, -2.917], [-1.594, 4.602, -2.917], [-3.188, 1.841, -2.917], [-9.565, 0.0, -2.277], [-11.16, 2.761, -2.277], [-6.377, 0.0, -2.277], [-7.971, 2.761, -2.277], [-3.188, 0.0, -2.277], [-4.783, 2.761, -2.277], [0.0, 0.0, -2.277], [-1.594, 2.761, -2.277], [-9.565, 0.0, -0.32], [-11.16, 2.761, -0.32], [-6.377, 0.0, -0.32], [-7.971, 2.761, -0.32], [-3.188, 0.0, -0.32], [-4.783, 2.761, -0.32], [0.0, 0.0, -0.32], [-1.594, 2.761, -0.32], [-11.16, 4.602, 0.32], [0.0, 1.841, 0.32], [-7.971, 4.602, 0.32], [-9.565, 1.841, 0.32], [-4.783, 4.602, 0.32], [-6.377, 1.841, 0.32], [-1.594, 4.602, 0.32], [-3.188, 1.841, 0.32], [-11.16, 4.602, 2.277], [0.0, 1.841, 2.277], [-7.971, 4.602, 2.277], [-9.565, 1.841, 2.277], [-4.783, 4.602, 2.277], [-6.377, 1.841, 2.277], [-1.594, 4.602, 2.277], [-3.188, 1.841, 2.277], [-9.565, 0.0, 2.917], [-11.16, 2.761, 2.917], [-6.377, 0.0, 2.917], [-7.971, 2.761, 2.917], [-3.188, 0.0, 2.917], [-4.783, 2.761, 2.917], [0.0, 0.0, 2.917], [-1.594, 2.761, 2.917], [-9.584, 0.008, 4.871], [-11.146, 2.744, 4.921], [-6.391, -0.005, 4.838], [-7.994, 2.757, 4.848], [-3.179, 0.033, 4.884], [-4.786, 2.749, 4.881], [0.018, -0.001, 4.904], [-1.6, 2.746, 4.982], [-11.137, 4.587, 5.573], [0.053, 1.816, 5.592], [-8.018, 4.594, 5.43], [-9.551, 1.818, 5.577], [-4.774, 4.599, 5.402], [-6.406, 1.86, 5.458], [-1.582, 4.64, 5.501], [-3.235, 1.846, 5.561], [-4.837, 4.792, 7.294], [-3.238, -0.018, 8.173], [-1.632, 4.635, 7.47], [-9.414, -0.106, 8.361], [-11.065, 4.591, 7.504], [-6.422, 0.317, 7.465], [-7.536, 2.697, 7.808], [-10.869, 2.792, 8.358], [-1.589, 2.768, 7.815], [-7.859, 4.565, 7.381], [-9.313, 1.814, 7.551], [-12.715, 1.795, 7.675], [-3.316, 1.942, 7.796], [0.061, 5.353, 8.255], [-6.331, 2.559, 9.412], [-4.756, 3.362, 8.555], [-8.392, 1.784, 10.565], [-0.109, 5.05, 10.116], [-3.954, 4.672, 9.878], [-4.341, 1.388, 10.603], [0.06, 1.742, 10.554], [-2.005, 4.554, 11.318], [-10.861, 4.58, 11.16], [-6.056, 4.273, 11.241], [-10.606, 1.759, 12.884], [-6.307, 1.655, 12.928], [-2.094, 1.773, 12.836], [-8.454, 0.137, 13.214], [-4.194, 0.218, 13.46], [-12.711, 0.326, 13.498], [-12.718, 3.112, 14.723], [-4.199, 3.049, 14.731], [-8.446, 3.03, 14.657], [-2.074, 0.517, 15.761], [-6.321, 0.476, 15.764], [-10.579, 0.503, 15.74], [-2.079, 3.328, 17.108], [-6.333, 3.314, 17.104], [-10.576, 3.329, 17.095], [-12.698, 1.832, 17.616], [-4.208, 1.816, 17.627], [-8.457, 1.801, 17.576], [-12.703, 4.653, 18.954], [-4.202, 4.639, 19.007], [-8.453, 4.635, 18.993], [-2.073, 2.053, 19.979], [-6.325, 2.072, 20.003], [-10.58, 2.05, 19.969]]}, "structure_relaxed_in_r2scan": {"lattice_angstrom": [[0.0, 5.523, 0.0], [-12.754, 0.0, 0.0], [-1.45, -0.797, 36.361]], "species": ["Ge", "Ge", "Ge", "Ge", "Ge", "Ge", "Ca", "Ca", "Ca", "Ca", "Ca", "Ca", "N", "N", "N", "N", "N", "N", "N", "N", "Ga", "Ga", "Ga", "Ga", "Ga", "Ga", "Ga", "Ga", "N", "N", "N", "N", "N", "N", "N", "N", "Ga", "Ga", "Ga", "Ga", "Ga", "Ga", "Ga", "Ga", "N", "N", "N", "N", "N", "N", "N", "N", "Ga", "Ga", "Ga", "Ga", "Ga", "Ga", "Ga", "Ga", "N", "N", "N", "N", "N", "N", "N", "N", "Ga", "Ga", "Ga", "Ga", "Ga", "Ga", "Ga", "Ga", "N", "N", "N", "N", "N", "N", "N", "N", "Ga", "Ga", "Ga", "Ga", "Ga", "Ga", "Ga", "Ga", "N", "N", "N", "N", "N", "N", "N", "N", "Ga", "Ga", "Ga", "Ga", "Ga", "Ga", "Ga", "Ga", "N", "N", "N", "N", "N", "N", "N", "N", "Ga", "Ga", "Ga", "Ga", "Ga", "Ga", "Ga", "Ga", "N", "Ga", "N", "Ga", "N", "Ga", "Ga", "Ga", "Ga", "N", "N", "N", "N", "Ga", "N", "Ga", "Ca", "N", "N", "Ca", "Ca", "Ca", "Ca", "Ca", "Ge", "Ge", "Ge", "Ge", "Ge", "Ge", "Ca", "Ca", "Ca", "Ca", "Ca", "Ca", "Ge", "Ge", "Ge", "Ge", "Ge", "Ge", "Ca", "Ca", "Ca", "Ca", "Ca", "Ca"], "cartesian_positions_angstrom": [[-4.784, 0.328, -14.949], [-0.515, 0.318, -14.915], [-9.049, 0.321, -14.919], [-11.157, 4.259, -14.668], [-6.946, 4.228, -14.593], [-2.62, 4.229, -14.579], [-7.02, 1.256, -12.734], [-2.545, 1.256, -12.729], [-11.158, 0.988, -12.561], [-4.785, 4.222, -12.486], [-9.219, 3.827, -12.482], [-0.343, 3.826, -12.479], [-11.16, 2.724, -10.879], [-12.754, 5.487, -10.817], [-9.565, 5.487, -10.818], [-7.947, 2.736, -10.789], [-1.618, 2.736, -10.787], [-3.242, 0.039, -10.74], [-6.324, 0.038, -10.742], [-4.782, 2.832, -10.643], [-9.528, 1.802, -10.097], [-0.037, 1.802, -10.096], [-11.159, 4.553, -10.088], [-7.893, 4.615, -10.079], [-1.673, 4.615, -10.078], [-3.23, 1.88, -10.008], [-6.336, 1.88, -10.01], [-4.783, 4.676, -9.89], [-9.567, 1.831, -8.141], [-12.752, 1.831, -8.14], [-11.159, 4.583, -8.139], [-7.964, 4.603, -8.122], [-1.601, 4.603, -8.121], [-3.186, 1.849, -8.064], [-6.379, 1.848, -8.065], [-4.783, 4.622, -7.994], [-9.568, 5.513, -7.489], [-12.751, 5.513, -7.488], [-11.159, 2.744, -7.486], [-1.582, 2.764, -7.468], [-7.983, 2.764, -7.468], [-4.783, 2.76, -7.42], [-3.167, 0.014, -7.421], [-6.398, 0.014, -7.421], [-9.569, -0.002, -5.532], [-11.159, 2.757, -5.531], [-6.387, 0.002, -5.486], [-7.98, 2.763, -5.516], [-3.178, 0.002, -5.485], [-4.783, 2.76, -5.483], [0.004, -0.002, -5.532], [-1.585, 2.763, -5.516], [-11.159, 4.598, -4.875], [0.004, 1.837, -4.871], [-7.982, 4.601, -4.863], [-9.569, 1.837, -4.871], [-4.783, 4.606, -4.859], [-6.385, 1.846, -4.858], [-1.584, 4.601, -4.863], [-3.18, 1.846, -4.858], [-11.16, 4.602, -2.917], [0.0, 1.841, -2.917], [-7.971, 4.602, -2.917], [-9.565, 1.841, -2.917], [-4.783, 4.602, -2.917], [-6.377, 1.841, -2.917], [-1.594, 4.602, -2.917], [-3.188, 1.841, -2.917], [-9.565, 0.0, -2.277], [-11.16, 2.761, -2.277], [-6.377, 0.0, -2.277], [-7.971, 2.761, -2.277], [-3.188, 0.0, -2.277], [-4.783, 2.761, -2.277], [0.0, 0.0, -2.277], [-1.594, 2.761, -2.277], [-9.565, 0.0, -0.32], [-11.16, 2.761, -0.32], [-6.377, 0.0, -0.32], [-7.971, 2.761, -0.32], [-3.188, 0.0, -0.32], [-4.783, 2.761, -0.32], [0.0, 0.0, -0.32], [-1.594, 2.761, -0.32], [-11.16, 4.602, 0.32], [0.0, 1.841, 0.32], [-7.971, 4.602, 0.32], [-9.565, 1.841, 0.32], [-4.783, 4.602, 0.32], [-6.377, 1.841, 0.32], [-1.594, 4.602, 0.32], [-3.188, 1.841, 0.32], [-11.16, 4.602, 2.277], [0.0, 1.841, 2.277], [-7.971, 4.602, 2.277], [-9.565, 1.841, 2.277], [-4.783, 4.602, 2.277], [-6.377, 1.841, 2.277], [-1.594, 4.602, 2.277], [-3.188, 1.841, 2.277], [-9.565, 0.0, 2.917], [-11.16, 2.761, 2.917], [-6.377, 0.0, 2.917], [-7.971, 2.761, 2.917], [-3.188, 0.0, 2.917], [-4.783, 2.761, 2.917], [0.0, 0.0, 2.917], [-1.594, 2.761, 2.917], [-9.571, 0.01, 4.856], [-11.161, 2.74, 4.894], [-6.387, 0.004, 4.795], [-7.987, 2.78, 4.84], [-3.172, 0.021, 4.871], [-4.786, 2.749, 4.862], [0.01, -0.008, 4.896], [-1.599, 2.736, 4.921], [-11.141, 4.584, 5.553], [0.015, 1.823, 5.636], [-7.981, 4.633, 5.448], [-9.562, 1.833, 5.544], [-4.786, 4.608, 5.384], [-6.395, 1.84, 5.487], [-1.583, 4.589, 5.542], [-3.212, 1.854, 5.6], [-4.87, 4.778, 7.267], [-3.237, -0.064, 8.078], [-1.626, 4.57, 7.49], [-9.451, -0.082, 8.3], [-11.048, 4.57, 7.472], [-6.341, 0.452, 7.645], [-7.606, 2.774, 7.709], [-10.92, 2.758, 8.325], [-1.607, 2.723, 8.317], [-7.805, 4.665, 7.403], [-9.319, 1.835, 7.5], [-12.684, 1.787, 7.633], [-3.339, 1.897, 7.659], [0.06, 5.359, 8.219], [-6.28, 2.153, 9.108], [-4.729, 3.237, 8.383], [-8.37, 1.724, 10.459], [0.016, 5.058, 10.1], [-4.033, 4.602, 9.817], [-4.158, 1.396, 10.47], [0.109, 1.744, 10.508], [-1.931, 4.43, 11.12], [-10.782, 4.555, 11.083], [-5.896, 4.309, 11.25], [-10.516, 1.73, 12.849], [-6.19, 1.661, 12.834], [-1.985, 1.699, 12.862], [-8.361, 0.145, 13.173], [-4.066, 0.2, 13.412], [-12.637, 0.272, 13.475], [-12.61, 3.079, 14.661], [-4.101, 3.037, 14.659], [-8.351, 3.031, 14.574], [-1.984, 0.524, 15.765], [-6.234, 0.506, 15.696], [-10.478, 0.523, 15.706], [-1.983, 3.346, 17.085], [-6.233, 3.354, 17.069], [-10.479, 3.356, 17.064], [-12.604, 1.873, 17.607], [-4.115, 1.862, 17.61], [-8.355, 1.853, 17.553], [-12.604, 4.706, 18.935], [-4.111, 4.698, 18.97], [-8.358, 4.696, 18.948], [-1.978, 2.137, 19.983], [-6.234, 2.16, 19.992], [-10.486, 2.136, 19.967]]}}, {"contact_face": "(111)", "contact_strains_percent": [5.6, -1.8], "area_angstrom2": 70.4, "formula": "Ca21Ga72Ge17N72", "electron_barrier_eV": 0.61, "hole_barrier_eV": 2.55, "interface_energy_J_per_m2": 1.19, "rough_electron_barrier_at_the_opposite_face_eV": 1.29, "k_mesh": [4, 2, 1], "largest_force_eV_per_angstrom": 0.035, "relaxation_settled": true, "thickest_mixed_layer_angstrom": 0.0, "contact_atoms": 38, "contact_atoms_over_3.6_angstrom_from_the_semiconductors": 24, "structure_from_the_learned_potential": {"lattice_angstrom": [[-6.377, 0.0, 0.0], [3.188, -11.045, 0.0], [-0.178, 5.392, 38.135]], "species": ["Ca", "Ca", "Ge", "Ge", "Ge", "Ge", "Ca", "Ca", "Ca", "Ca", "Ca", "N", "N", "N", "N", "N", "N", "N", "N", "Ga", "Ga", "Ga", "Ga", "Ga", "Ga", "Ga", "Ga", "N", "N", "N", "N", "N", "N", "N", "N", "Ga", "Ga", "Ga", "Ga", "Ga", "Ga", "Ga", "Ga", "N", "N", "N", "N", "N", "N", "N", "N", "Ga", "Ga", "Ga", "Ga", "Ga", "Ga", "Ga", "Ga", "N", "N", "N", "N", "N", "N", "N", "N", "Ga", "Ga", "Ga", "Ga", "Ga", "Ga", "Ga", "Ga", "N", "N", "N", "N", "N", "N", "N", "N", "Ga", "Ga", "Ga", "Ga", "Ga", "Ga", "Ga", "Ga", "N", "N", "N", "N", "N", "N", "N", "N", "Ga", "Ga", "Ga", "Ga", "Ga", "Ga", "Ga", "Ga", "N", "N", "N", "N", "N", "N", "N", "N", "Ga", "Ga", "Ga", "Ga", "Ga", "Ga", "Ga", "Ga", "Ga", "N", "Ga", "N", "N", "Ga", "N", "N", "Ga", "N", "Ga", "Ga", "N", "Ga", "Ga", "N", "N", "Ga", "Ga", "N", "N", "Ga", "Ga", "N", "N", "Ga", "N", "N", "Ga", "Ga", "N", "Ga", "Ca", "Ge", "Ca", "Ca", "Ca", "Ge", "Ge", "Ge", "Ge", "Ca", "Ca", "Ca", "Ca", "Ge", "Ge", "Ge", "Ge", "Ca", "Ca", "Ca", "Ca", "Ge", "Ge", "Ge", "Ge", "Ca", "Ca"], "cartesian_positions_angstrom": [[-0.366, -8.157, -15.84], [-2.134, -2.65, -15.78], [-5.463, -3.229, -15.414], [-3.82, -8.781, -15.383], [-1.982, -9.584, -13.894], [-3.895, -4.275, -13.844], [-1.004, -4.039, -12.59], [-4.405, -1.459, -12.607], [1.815, -10.399, -12.466], [-3.247, -7.13, -12.452], [-0.088, -7.439, -12.296], [1.6, -8.302, -10.934], [-3.173, -0.058, -10.825], [-0.036, -5.523, -10.798], [-1.561, -2.811, -10.73], [-0.013, -0.017, -10.705], [-1.576, -8.207, -10.707], [-4.793, -2.704, -10.676], [-3.162, -5.557, -10.701], [-3.205, -3.684, -10.144], [-3.138, -9.21, -10.091], [-0.019, -9.282, -10.091], [-1.593, -1.004, -10.057], [1.583, -6.373, -10.056], [0.054, -3.655, -10.006], [-4.808, -0.89, -9.961], [-1.594, -6.388, -9.948], [0.01, -9.217, -8.142], [-3.19, -9.195, -8.131], [-3.188, -3.682, -8.13], [1.585, -6.444, -8.12], [-1.597, -0.933, -8.1], [0.012, -3.688, -8.072], [-4.778, -0.902, -8.046], [-1.585, -6.433, -8.036], [-1.603, -2.775, -7.466], [-1.588, -8.292, -7.474], [-4.762, -2.764, -7.457], [-3.196, -5.503, -7.463], [3.172, -11.037, -7.463], [1.596, -8.284, -7.484], [-3.17, -0.001, -7.449], [0.01, -5.516, -7.43], [-1.592, -8.291, -5.52], [-3.193, -5.525, -5.51], [-4.778, -2.759, -5.501], [1.595, -8.283, -5.528], [0.006, -5.525, -5.493], [-1.594, -2.764, -5.506], [0.006, -11.038, -5.503], [-0.004, 0.007, -5.51], [-3.188, -9.202, -4.87], [1.598, -6.446, -4.865], [0.003, -3.678, -4.867], [0.004, -9.2, -4.867], [-1.596, -6.446, -4.873], [-3.187, -3.683, -4.866], [-4.782, -0.916, -4.872], [-1.592, -0.922, -4.868], [-3.188, -9.204, -2.917], [1.594, -6.443, -2.917], [0.0, -3.682, -2.917], [0.0, -9.204, -2.917], [-1.594, -6.443, -2.917], [-3.188, -3.682, -2.917], [-4.783, -0.92, -2.917], [-1.594, -0.92, -2.917], [-1.594, -8.284, -2.277], [-3.188, -5.522, -2.277], [-4.783, -2.761, -2.277], [1.594, -8.284, -2.277], [0.0, -5.522, -2.277], [-1.594, -2.761, -2.277], [0.0, -11.045, -2.277], [0.0, 0.0, -2.277], [-1.594, -8.284, -0.32], [-3.188, -5.522, -0.32], [-4.783, -2.761, -0.32], [1.594, -8.284, -0.32], [0.0, -5.522, -0.32], [-1.594, -2.761, -0.32], [0.0, -11.045, -0.32], [0.0, 0.0, -0.32], [-3.188, -9.204, 0.32], [1.594, -6.443, 0.32], [0.0, -3.682, 0.32], [0.0, -9.204, 0.32], [-1.594, -6.443, 0.32], [-3.188, -3.682, 0.32], [-4.783, -0.92, 0.32], [-1.594, -0.92, 0.32], [-3.188, -9.204, 2.277], [1.594, -6.443, 2.277], [0.0, -3.682, 2.277], [0.0, -9.204, 2.277], [-1.594, -6.443, 2.277], [-3.188, -3.682, 2.277], [-4.783, -0.92, 2.277], [-1.594, -0.92, 2.277], [-1.594, -8.284, 2.917], [-3.188, -5.522, 2.917], [-4.783, -2.761, 2.917], [1.594, -8.284, 2.917], [0.0, -5.522, 2.917], [-1.594, -2.761, 2.917], [0.0, -11.045, 2.917], [0.0, 0.0, 2.917], [-1.605, -8.292, 4.883], [-3.185, -5.523, 4.875], [-4.77, -2.767, 4.873], [1.59, -8.294, 4.885], [0.003, -5.544, 4.882], [-1.597, -2.753, 4.873], [0.003, -11.04, 4.89], [-0.003, 0.003, 4.88], [-3.195, -9.204, 5.537], [1.612, -6.464, 5.501], [-0.003, -3.681, 5.468], [-0.004, -9.19, 5.53], [-1.61, -6.46, 5.491], [-3.178, -3.688, 5.503], [-4.79, -0.919, 5.489], [-1.586, -0.916, 5.509], [-1.584, -2.752, 8.097], [-3.179, -3.688, 7.476], [-3.19, -5.515, 8.13], [-1.631, -6.46, 7.459], [-4.793, -0.923, 7.449], [1.594, -8.29, 8.177], [-1.573, -0.918, 7.472], [-0.019, -3.681, 7.41], [-4.802, -2.778, 8.022], [-0.002, -9.19, 7.502], [-1.602, -8.281, 8.157], [-3.19, -0.009, 8.034], [1.623, -6.466, 7.483], [-0.011, -5.536, 7.951], [0.016, 0.007, 8.138], [-3.195, -9.206, 7.523], [-4.833, -2.822, 9.955], [-0.011, -3.796, 10.608], [-0.045, -9.328, 10.71], [-3.218, -0.059, 9.962], [-0.032, -5.551, 9.84], [1.493, -6.364, 10.653], [-3.137, -9.18, 11.012], [-6.333, 0.02, 10.125], [-1.591, -8.266, 10.15], [-4.772, -1.02, 10.651], [-1.569, -2.724, 10.098], [1.57, -8.277, 10.239], [-3.212, -3.554, 10.742], [-1.599, -0.844, 10.694], [-3.196, -5.478, 10.212], [-1.53, -6.409, 10.748], [1.221, -8.131, 13.204], [-3.862, -2.098, 12.94], [-0.645, -2.508, 13.337], [-3.535, -5.052, 13.651], [-2.124, -10.582, 13.71], [-2.284, 0.038, 13.1], [-0.179, -5.403, 12.818], [1.829, -7.042, 15.887], [-0.053, -1.426, 16.014], [-1.59, -7.539, 16.025], [-3.37, -1.969, 15.954], [1.491, -9.951, 16.564], [0.0, -4.423, 16.542], [-3.226, -4.994, 16.769], [-1.756, -10.524, 16.844], [-1.825, -6.109, 18.679], [-3.524, -0.595, 18.728], [-0.356, -1.235, 18.917], [1.335, -6.784, 18.845], [-2.047, -9.094, 19.564], [-3.602, -3.59, 19.542], [-0.369, -4.242, 19.692], [1.12, -9.738, 19.711], [1.034, -5.376, 21.612], [2.554, -10.826, 21.63], [-3.802, -0.469, 21.817], [-2.208, -5.932, 21.814]]}, "structure_relaxed_in_r2scan": {"lattice_angstrom": [[-6.377, 0.0, 0.0], [3.188, -11.045, 0.0], [-0.232, 5.38, 38.085]], "species": ["Ca", "Ca", "Ge", "Ge", "Ge", "Ge", "Ca", "Ca", "Ca", "Ca", "Ca", "N", "N", "N", "N", "N", "N", "N", "N", "Ga", "Ga", "Ga", "Ga", "Ga", "Ga", "Ga", "Ga", "N", "N", "N", "N", "N", "N", "N", "N", "Ga", "Ga", "Ga", "Ga", "Ga", "Ga", "Ga", "Ga", "N", "N", "N", "N", "N", "N", "N", "N", "Ga", "Ga", "Ga", "Ga", "Ga", "Ga", "Ga", "Ga", "N", "N", "N", "N", "N", "N", "N", "N", "Ga", "Ga", "Ga", "Ga", "Ga", "Ga", "Ga", "Ga", "N", "N", "N", "N", "N", "N", "N", "N", "Ga", "Ga", "Ga", "Ga", "Ga", "Ga", "Ga", "Ga", "N", "N", "N", "N", "N", "N", "N", "N", "Ga", "Ga", "Ga", "Ga", "Ga", "Ga", "Ga", "Ga", "N", "N", "N", "N", "N", "N", "N", "N", "Ga", "Ga", "Ga", "Ga", "Ga", "Ga", "Ga", "Ga", "Ga", "N", "Ga", "N", "N", "Ga", "N", "N", "Ga", "N", "Ga", "Ga", "N", "Ga", "Ga", "N", "N", "Ga", "Ga", "N", "N", "Ga", "Ga", "N", "N", "Ga", "N", "N", "Ga", "Ga", "N", "Ga", "Ca", "Ge", "Ca", "Ca", "Ca", "Ge", "Ge", "Ge", "Ge", "Ca", "Ca", "Ca", "Ca", "Ge", "Ge", "Ge", "Ge", "Ca", "Ca", "Ca", "Ca", "Ge", "Ge", "Ge", "Ge", "Ca", "Ca"], "cartesian_positions_angstrom": [[-0.378, -8.172, -15.82], [-2.192, -2.626, -15.728], [-5.448, -3.223, -15.439], [-3.806, -8.771, -15.422], [-2.0, -9.564, -13.854], [-3.975, -4.26, -13.732], [-1.02, -4.053, -12.597], [-4.513, -1.395, -12.579], [1.788, -10.398, -12.503], [-3.249, -7.15, -12.452], [-0.084, -7.419, -12.304], [1.591, -8.298, -10.922], [-3.181, -0.054, -10.808], [-0.037, -5.519, -10.791], [-1.559, -2.809, -10.734], [-0.01, -0.029, -10.725], [-1.585, -8.201, -10.71], [-4.796, -2.695, -10.663], [-3.162, -5.549, -10.706], [-3.208, -3.675, -10.154], [-3.143, -9.222, -10.111], [-0.031, -9.277, -10.098], [-1.594, -1.002, -10.066], [1.584, -6.365, -10.06], [0.051, -3.653, -10.01], [-4.804, -0.886, -9.945], [-1.599, -6.385, -9.952], [0.006, -9.214, -8.139], [-3.192, -9.199, -8.139], [-3.19, -3.684, -8.123], [1.584, -6.446, -8.117], [-1.598, -0.933, -8.095], [0.009, -3.691, -8.065], [-4.781, -0.899, -8.031], [-1.587, -6.436, -8.03], [-1.605, -2.776, -7.47], [-1.593, -8.294, -7.478], [-4.765, -2.767, -7.461], [-3.197, -5.504, -7.466], [3.168, -11.036, -7.463], [1.595, -8.286, -7.49], [-3.17, 0.002, -7.45], [0.007, -5.52, -7.431], [-1.593, -8.29, -5.517], [-3.194, -5.521, -5.506], [-4.779, -2.758, -5.501], [1.594, -8.282, -5.527], [0.005, -5.523, -5.487], [-1.595, -2.763, -5.506], [0.006, -11.038, -5.499], [-0.006, 0.006, -5.506], [-3.19, -9.202, -4.875], [1.597, -6.445, -4.869], [0.002, -3.676, -4.871], [0.002, -9.2, -4.872], [-1.597, -6.445, -4.878], [-3.188, -3.68, -4.87], [-4.783, -0.916, -4.877], [-1.594, -0.923, -4.871], [-3.188, -9.204, -2.917], [1.594, -6.443, -2.917], [0.0, -3.682, -2.917], [0.0, -9.204, -2.917], [-1.594, -6.443, -2.917], [-3.188, -3.682, -2.917], [-4.783, -0.92, -2.917], [-1.594, -0.92, -2.917], [-1.594, -8.284, -2.277], [-3.188, -5.522, -2.277], [-4.783, -2.761, -2.277], [1.594, -8.284, -2.277], [0.0, -5.522, -2.277], [-1.594, -2.761, -2.277], [0.0, -11.045, -2.277], [0.0, 0.0, -2.277], [-1.594, -8.284, -0.32], [-3.188, -5.522, -0.32], [-4.783, -2.761, -0.32], [1.594, -8.284, -0.32], [0.0, -5.522, -0.32], [-1.594, -2.761, -0.32], [0.0, -11.045, -0.32], [0.0, 0.0, -0.32], [-3.188, -9.204, 0.32], [1.594, -6.443, 0.32], [0.0, -3.682, 0.32], [0.0, -9.204, 0.32], [-1.594, -6.443, 0.32], [-3.188, -3.682, 0.32], [-4.783, -0.92, 0.32], [-1.594, -0.92, 0.32], [-3.188, -9.204, 2.277], [1.594, -6.443, 2.277], [0.0, -3.682, 2.277], [0.0, -9.204, 2.277], [-1.594, -6.443, 2.277], [-3.188, -3.682, 2.277], [-4.783, -0.92, 2.277], [-1.594, -0.92, 2.277], [-1.594, -8.284, 2.917], [-3.188, -5.522, 2.917], [-4.783, -2.761, 2.917], [1.594, -8.284, 2.917], [0.0, -5.522, 2.917], [-1.594, -2.761, 2.917], [0.0, -11.045, 2.917], [0.0, 0.0, 2.917], [-1.596, -8.291, 4.879], [-3.187, -5.518, 4.868], [-4.776, -2.761, 4.868], [1.602, -8.287, 4.879], [0.002, -5.535, 4.882], [-1.6, -2.751, 4.863], [0.006, -11.036, 4.882], [0.002, 0.012, 4.872], [-3.187, -9.202, 5.54], [1.613, -6.454, 5.511], [-0.006, -3.676, 5.47], [0.005, -9.19, 5.525], [-1.61, -6.455, 5.504], [-3.18, -3.684, 5.506], [-4.786, -0.914, 5.492], [-1.582, -0.913, 5.507], [-1.579, -2.746, 8.1], [-3.171, -3.685, 7.472], [-3.176, -5.511, 8.146], [-1.625, -6.461, 7.457], [-4.791, -0.925, 7.437], [1.602, -8.289, 8.182], [-1.567, -0.911, 7.465], [-0.018, -3.677, 7.404], [-4.799, -2.778, 8.033], [0.008, -9.186, 7.492], [-1.589, -8.279, 8.17], [-3.191, -0.01, 8.039], [1.631, -6.459, 7.475], [-0.005, -5.534, 7.964], [0.025, 0.011, 8.142], [-3.184, -9.197, 7.516], [-4.831, -2.822, 9.956], [-0.006, -3.793, 10.641], [-0.022, -9.336, 10.743], [-3.206, -0.058, 9.957], [-0.016, -5.542, 9.844], [1.515, -6.366, 10.65], [-3.12, -9.161, 11.019], [-6.315, 0.03, 10.122], [-1.563, -8.264, 10.143], [-4.756, -1.017, 10.654], [-1.562, -2.717, 10.089], [1.591, -8.279, 10.209], [-3.2, -3.551, 10.75], [-1.576, -0.835, 10.696], [-3.174, -5.476, 10.2], [-1.504, -6.408, 10.767], [1.254, -8.136, 13.203], [-3.864, -2.136, 12.936], [-0.666, -2.504, 13.347], [-3.437, -5.095, 13.646], [-2.166, -10.584, 13.726], [-2.311, 0.045, 13.047], [-0.156, -5.375, 12.821], [1.793, -7.053, 15.865], [-0.073, -1.437, 16.005], [-1.591, -7.552, 16.058], [-3.377, -1.971, 15.977], [1.474, -9.945, 16.597], [-0.011, -4.427, 16.521], [-3.241, -5.002, 16.736], [-1.796, -10.507, 16.868], [-1.853, -6.096, 18.653], [-3.595, -0.577, 18.75], [-0.392, -1.253, 18.924], [1.31, -6.786, 18.844], [-2.106, -9.077, 19.557], [-3.638, -3.59, 19.511], [-0.386, -4.248, 19.662], [1.071, -9.751, 19.718], [1.006, -5.38, 21.582], [2.441, -10.801, 21.685], [-3.916, -0.472, 21.85], [-2.263, -5.935, 21.777]]}}, {"contact_face": "(001)", "contact_strains_percent": [1.8, -6.2], "area_angstrom2": 70.4, "formula": "Ca25Ga72Ge21N72", "electron_barrier_eV": 0.51, "hole_barrier_eV": 2.64, "interface_energy_J_per_m2": 1.25, "rough_electron_barrier_at_the_opposite_face_eV": 1.51, "k_mesh": [6, 2, 1], "largest_force_eV_per_angstrom": 0.059, "relaxation_settled": true, "thickest_mixed_layer_angstrom": 0.0, "contact_atoms": 46, "contact_atoms_over_3.6_angstrom_from_the_semiconductors": 36, "structure_from_the_learned_potential": {"lattice_angstrom": [[0.0, 5.523, 0.0], [-12.754, 0.0, 0.0], [0.061, -2.905, 40.42]], "species": ["Ca", "Ca", "Ca", "Ge", "Ge", "Ge", "Ca", "Ge", "Ca", "Ca", "Ca", "N", "N", "N", "N", "N", "N", "N", "N", "Ga", "Ga", "Ga", "Ga", "Ga", "Ga", "Ga", "Ga", "N", "N", "N", "N", "N", "N", "N", "N", "Ga", "Ga", "Ga", "Ga", "Ga", "Ga", "Ga", "Ga", "N", "N", "N", "N", "N", "N", "N", "N", "Ga", "Ga", "Ga", "Ga", "Ga", "Ga", "Ga", "Ga", "N", "N", "N", "N", "N", "N", "N", "N", "Ga", "Ga", "Ga", "Ga", "Ga", "Ga", "Ga", "Ga", "N", "N", "N", "N", "N", "N", "N", "N", "Ga", "Ga", "Ga", "Ga", "Ga", "Ga", "Ga", "Ga", "N", "N", "N", "N", "N", "N", "N", "N", "Ga", "Ga", "Ga", "Ga", "Ga", "Ga", "Ga", "Ga", "N", "N", "N", "N", "N", "N", "N", "N", "Ga", "Ga", "Ga", "Ga", "Ga", "Ga", "Ga", "Ga", "Ga", "Ga", "Ga", "N", "N", "N", "N", "N", "Ga", "N", "Ga", "Ga", "Ga", "N", "Ga", "N", "N", "Ga", "N", "Ga", "N", "Ga", "N", "N", "Ga", "Ga", "Ga", "N", "Ga", "N", "N", "Ga", "Ge", "Ca", "Ca", "Ca", "Ge", "Ge", "Ge", "Ca", "Ge", "Ca", "Ca", "Ge", "Ge", "Ge", "Ca", "Ca", "Ca", "Ge", "Ge", "Ge", "Ca", "Ca", "Ca", "Ge", "Ge", "Ge", "Ca", "Ca", "Ca", "Ge", "Ge", "Ge", "Ca", "Ca", "Ca"], "cartesian_positions_angstrom": [[-6.962, 2.514, -14.962], [-2.741, 4.076, -14.868], [-11.186, 0.583, -14.888], [-12.485, 3.288, -14.938], [-3.95, 1.267, -14.763], [-8.26, 5.245, -14.84], [-5.978, 0.058, -12.846], [-4.757, 2.946, -12.809], [-1.96, 1.051, -12.388], [-9.368, 3.748, -12.328], [-12.729, 3.686, -12.161], [-4.756, 2.759, -10.806], [-11.142, 2.784, -10.774], [-1.569, 2.728, -10.747], [-0.052, 5.502, -10.771], [-8.002, 2.796, -10.734], [-3.176, 0.04, -10.716], [-9.559, 5.467, -10.715], [-6.372, 0.009, -10.633], [-6.428, 1.868, -10.131], [-9.551, 1.78, -10.106], [-4.76, 4.646, -10.087], [-12.702, 1.782, -10.027], [-1.656, 4.584, -10.009], [-7.938, 4.617, -10.002], [-3.206, 1.86, -10.003], [-11.131, 4.634, -9.998], [-6.366, 1.863, -8.138], [-4.768, 4.595, -8.12], [-9.566, 1.833, -8.121], [-12.745, 1.828, -8.094], [-1.597, 4.595, -8.081], [-3.194, 1.853, -8.079], [-11.168, 4.602, -8.072], [-7.968, 4.608, -8.061], [-6.364, 0.018, -7.491], [-7.969, 2.757, -7.479], [-3.197, 5.52, -7.456], [-11.142, 2.751, -7.461], [-4.799, 2.774, -7.454], [-9.559, 0.008, -7.453], [-1.586, 2.755, -7.45], [-0.003, 5.515, -7.44], [-9.566, 0.001, -5.502], [-11.157, 2.759, -5.509], [-6.37, 0.006, -5.523], [-7.97, 2.757, -5.516], [-3.188, 0.002, -5.508], [-4.784, 2.765, -5.506], [-0.002, -0.002, -5.498], [-1.591, 2.759, -5.504], [-11.155, 4.6, -4.868], [0.005, 1.841, -4.865], [-7.964, 4.602, -4.879], [-9.56, 1.841, -4.868], [-4.786, 4.607, -4.869], [-6.379, 1.84, -4.871], [-1.596, 4.602, -4.865], [-3.19, 1.843, -4.868], [-11.16, 4.602, -2.917], [0.0, 1.841, -2.917], [-7.971, 4.602, -2.917], [-9.565, 1.841, -2.917], [-4.783, 4.602, -2.917], [-6.377, 1.841, -2.917], [-1.594, 4.602, -2.917], [-3.188, 1.841, -2.917], [-9.565, 0.0, -2.277], [-11.16, 2.761, -2.277], [-6.377, 0.0, -2.277], [-7.971, 2.761, -2.277], [-3.188, 0.0, -2.277], [-4.783, 2.761, -2.277], [0.0, 0.0, -2.277], [-1.594, 2.761, -2.277], [-9.565, 0.0, -0.32], [-11.16, 2.761, -0.32], [-6.377, 0.0, -0.32], [-7.971, 2.761, -0.32], [-3.188, 0.0, -0.32], [-4.783, 2.761, -0.32], [0.0, 0.0, -0.32], [-1.594, 2.761, -0.32], [-11.16, 4.602, 0.32], [0.0, 1.841, 0.32], [-7.971, 4.602, 0.32], [-9.565, 1.841, 0.32], [-4.783, 4.602, 0.32], [-6.377, 1.841, 0.32], [-1.594, 4.602, 0.32], [-3.188, 1.841, 0.32], [-11.16, 4.602, 2.277], [0.0, 1.841, 2.277], [-7.971, 4.602, 2.277], [-9.565, 1.841, 2.277], [-4.783, 4.602, 2.277], [-6.377, 1.841, 2.277], [-1.594, 4.602, 2.277], [-3.188, 1.841, 2.277], [-9.565, 0.0, 2.917], [-11.16, 2.761, 2.917], [-6.377, 0.0, 2.917], [-7.971, 2.761, 2.917], [-3.188, 0.0, 2.917], [-4.783, 2.761, 2.917], [0.0, 0.0, 2.917], [-1.594, 2.761, 2.917], [-9.564, -0.004, 4.881], [-11.158, 2.762, 4.874], [-6.377, -0.004, 4.874], [-7.976, 2.759, 4.893], [-3.198, 0.008, 4.894], [-4.779, 2.762, 4.897], [0.006, -0.001, 4.891], [-1.6, 2.755, 4.891], [-11.146, 4.593, 5.499], [0.01, 1.849, 5.484], [-7.968, 4.609, 5.5], [-9.576, 1.833, 5.495], [-4.795, 4.606, 5.503], [-6.376, 1.829, 5.49], [-1.6, 4.604, 5.47], [-3.193, 1.844, 5.524], [-1.545, 2.791, 8.051], [-11.148, 2.76, 8.132], [-6.389, 5.52, 8.155], [-6.377, 1.814, 7.458], [0.022, 1.86, 7.466], [-9.592, 1.826, 7.473], [-7.97, 4.612, 7.474], [-1.6, 4.604, 7.438], [-7.979, 2.748, 7.999], [-11.144, 4.583, 7.479], [-9.562, -0.004, 8.1], [0.003, 0.004, 7.996], [-3.192, 5.476, 8.076], [-3.192, 1.852, 7.57], [-4.851, 2.796, 8.082], [-4.804, 4.617, 7.483], [-7.976, 2.72, 9.911], [-11.225, 4.685, 10.676], [-0.014, 0.001, 9.911], [-3.216, 1.877, 10.196], [-9.574, 5.508, 10.12], [-4.748, 4.629, 11.044], [-4.839, 2.795, 10.098], [-3.157, 5.514, 10.087], [-9.489, 1.83, 10.735], [-8.008, 4.478, 10.668], [-1.536, 4.65, 10.746], [-11.161, 2.762, 10.225], [-6.429, 1.842, 10.717], [-6.417, 5.495, 10.161], [-1.563, 2.796, 10.117], [-12.775, 1.758, 10.738], [-8.079, 2.613, 12.82], [-11.188, 3.056, 13.219], [-2.984, 0.918, 13.158], [-6.64, 5.245, 13.315], [-12.702, 0.228, 12.862], [-4.468, -0.222, 15.368], [-8.734, 3.539, 15.209], [-9.996, 0.661, 15.294], [-0.255, 1.591, 15.177], [-1.536, 4.27, 15.305], [-5.744, 2.535, 15.367], [-12.385, 0.222, 17.297], [-8.129, 2.094, 17.315], [-3.879, 3.951, 17.452], [-11.124, 3.105, 17.302], [-6.844, 4.984, 17.359], [-2.636, 1.273, 17.342], [-0.252, 1.676, 19.351], [-8.757, 3.536, 19.355], [-4.497, -0.152, 19.477], [-1.506, 4.326, 19.402], [-10.018, 0.657, 19.364], [-5.766, 2.491, 19.421], [-12.375, 0.253, 21.391], [-8.141, 2.105, 21.405], [-3.88, 3.916, 21.488], [-11.12, 3.138, 21.415], [-6.878, 4.981, 21.444], [-2.614, 1.274, 21.464], [-0.252, 1.683, 23.406], [-8.774, 3.561, 23.427], [-4.491, -0.171, 23.545], [-1.494, 4.318, 23.539], [-10.002, 0.708, 23.541], [-5.804, 2.51, 23.54]]}, "structure_relaxed_in_r2scan": {"lattice_angstrom": [[0.0, 5.523, 0.0], [-12.754, 0.0, 0.0], [0.06, -2.866, 40.455]], "species": ["Ca", "Ca", "Ca", "Ge", "Ge", "Ge", "Ca", "Ge", "Ca", "Ca", "Ca", "N", "N", "N", "N", "N", "N", "N", "N", "Ga", "Ga", "Ga", "Ga", "Ga", "Ga", "Ga", "Ga", "N", "N", "N", "N", "N", "N", "N", "N", "Ga", "Ga", "Ga", "Ga", "Ga", "Ga", "Ga", "Ga", "N", "N", "N", "N", "N", "N", "N", "N", "Ga", "Ga", "Ga", "Ga", "Ga", "Ga", "Ga", "Ga", "N", "N", "N", "N", "N", "N", "N", "N", "Ga", "Ga", "Ga", "Ga", "Ga", "Ga", "Ga", "Ga", "N", "N", "N", "N", "N", "N", "N", "N", "Ga", "Ga", "Ga", "Ga", "Ga", "Ga", "Ga", "Ga", "N", "N", "N", "N", "N", "N", "N", "N", "Ga", "Ga", "Ga", "Ga", "Ga", "Ga", "Ga", "Ga", "N", "N", "N", "N", "N", "N", "N", "N", "Ga", "Ga", "Ga", "Ga", "Ga", "Ga", "Ga", "Ga", "Ga", "Ga", "Ga", "N", "N", "N", "N", "N", "Ga", "N", "Ga", "Ga", "Ga", "N", "Ga", "N", "N", "Ga", "N", "Ga", "N", "Ga", "N", "N", "Ga", "Ga", "Ga", "N", "Ga", "N", "N", "Ga", "Ge", "Ca", "Ca", "Ca", "Ge", "Ge", "Ge", "Ca", "Ge", "Ca", "Ca", "Ge", "Ge", "Ge", "Ca", "Ca", "Ca", "Ge", "Ge", "Ge", "Ca", "Ca", "Ca", "Ge", "Ge", "Ge", "Ca", "Ca", "Ca", "Ge", "Ge", "Ge", "Ca", "Ca", "Ca"], "cartesian_positions_angstrom": [[-6.888, 2.482, -14.998], [-2.69, 4.007, -14.922], [-11.13, 0.548, -14.931], [-12.403, 3.284, -14.92], [-3.922, 1.166, -14.867], [-8.196, 5.212, -14.881], [-5.946, 0.093, -12.858], [-4.635, 3.01, -12.829], [-1.986, 1.034, -12.39], [-9.375, 3.741, -12.338], [-12.762, 3.682, -12.157], [-4.754, 2.758, -10.811], [-11.149, 2.784, -10.776], [-1.563, 2.72, -10.718], [-0.06, 5.497, -10.765], [-8.012, 2.796, -10.731], [-3.178, 0.053, -10.689], [-9.566, 5.466, -10.722], [-6.376, 0.01, -10.651], [-6.428, 1.873, -10.151], [-9.555, 1.776, -10.115], [-4.765, 4.649, -10.095], [-12.704, 1.775, -10.027], [-1.664, 4.585, -10.002], [-7.94, 4.62, -10.013], [-3.208, 1.87, -9.994], [-11.139, 4.634, -10.005], [-6.368, 1.862, -8.141], [-4.774, 4.596, -8.118], [-9.57, 1.832, -8.119], [-12.745, 1.826, -8.084], [-1.598, 4.594, -8.066], [-3.196, 1.854, -8.064], [-11.17, 4.6, -8.069], [-7.971, 4.608, -8.061], [-6.368, 0.019, -7.499], [-7.97, 2.755, -7.49], [-3.202, 5.519, -7.459], [-11.143, 2.749, -7.464], [-4.804, 2.774, -7.459], [-9.561, 0.006, -7.459], [-1.587, 2.752, -7.449], [-0.003, 5.513, -7.44], [-9.567, 0.0, -5.5], [-11.157, 2.758, -5.505], [-6.372, 0.006, -5.522], [-7.971, 2.757, -5.517], [-3.191, 0.0, -5.504], [-4.786, 2.765, -5.502], [-0.002, -0.003, -5.493], [-1.591, 2.758, -5.498], [-11.156, 4.6, -4.872], [0.004, 1.841, -4.869], [-7.965, 4.601, -4.887], [-9.56, 1.841, -4.875], [-4.789, 4.606, -4.875], [-6.381, 1.841, -4.878], [-1.598, 4.601, -4.87], [-3.193, 1.842, -4.874], [-11.16, 4.602, -2.917], [0.0, 1.841, -2.917], [-7.971, 4.602, -2.917], [-9.565, 1.841, -2.917], [-4.783, 4.602, -2.917], [-6.377, 1.841, -2.917], [-1.594, 4.602, -2.917], [-3.188, 1.841, -2.917], [-9.565, 0.0, -2.277], [-11.16, 2.761, -2.277], [-6.377, 0.0, -2.277], [-7.971, 2.761, -2.277], [-3.188, 0.0, -2.277], [-4.783, 2.761, -2.277], [0.0, 0.0, -2.277], [-1.594, 2.761, -2.277], [-9.565, 0.0, -0.32], [-11.16, 2.761, -0.32], [-6.377, 0.0, -0.32], [-7.971, 2.761, -0.32], [-3.188, 0.0, -0.32], [-4.783, 2.761, -0.32], [0.0, 0.0, -0.32], [-1.594, 2.761, -0.32], [-11.16, 4.602, 0.32], [0.0, 1.841, 0.32], [-7.971, 4.602, 0.32], [-9.565, 1.841, 0.32], [-4.783, 4.602, 0.32], [-6.377, 1.841, 0.32], [-1.594, 4.602, 0.32], [-3.188, 1.841, 0.32], [-11.16, 4.602, 2.277], [0.0, 1.841, 2.277], [-7.971, 4.602, 2.277], [-9.565, 1.841, 2.277], [-4.783, 4.602, 2.277], [-6.377, 1.841, 2.277], [-1.594, 4.602, 2.277], [-3.188, 1.841, 2.277], [-9.565, 0.0, 2.917], [-11.16, 2.761, 2.917], [-6.377, 0.0, 2.917], [-7.971, 2.761, 2.917], [-3.188, 0.0, 2.917], [-4.783, 2.761, 2.917], [0.0, 0.0, 2.917], [-1.594, 2.761, 2.917], [-9.565, -0.002, 4.87], [-11.16, 2.759, 4.862], [-6.371, -0.002, 4.872], [-7.972, 2.758, 4.886], [-3.196, 0.007, 4.876], [-4.777, 2.771, 4.883], [-0.002, -0.002, 4.886], [-1.603, 2.762, 4.875], [-11.152, 4.591, 5.494], [-0.003, 1.855, 5.491], [-7.965, 4.612, 5.496], [-9.578, 1.836, 5.496], [-4.779, 4.611, 5.532], [-6.361, 1.835, 5.502], [-1.616, 4.602, 5.508], [-3.193, 1.84, 5.53], [-1.598, 2.756, 8.112], [-11.169, 2.754, 8.139], [-6.378, 5.521, 8.136], [-6.356, 1.831, 7.456], [0.005, 1.867, 7.444], [-9.596, 1.827, 7.459], [-7.97, 4.616, 7.456], [-1.624, 4.603, 7.464], [-7.972, 2.749, 7.983], [-11.142, 4.576, 7.455], [-9.57, -0.008, 8.096], [0.002, 0.004, 7.977], [-3.196, 5.547, 8.192], [-3.195, 1.848, 7.494], [-4.781, 2.789, 8.139], [-4.78, 4.628, 7.499], [-7.988, 2.735, 9.892], [-11.22, 4.67, 10.723], [0.028, 0.012, 9.877], [-3.252, 2.027, 10.957], [-9.578, 5.513, 10.091], [-4.779, 4.637, 11.0], [-4.828, 2.83, 10.076], [-3.15, 5.556, 10.173], [-9.501, 1.835, 10.701], [-8.019, 4.504, 10.637], [-1.511, 4.618, 10.537], [-11.161, 2.747, 10.187], [-6.398, 1.887, 10.605], [-6.441, 5.53, 10.14], [-1.563, 2.764, 10.08], [-12.8, 1.745, 10.734], [-8.074, 2.627, 12.772], [-11.228, 2.983, 13.22], [-2.892, 0.253, 13.062], [-6.598, 5.253, 13.304], [-12.53, 0.139, 12.892], [-4.436, -0.263, 15.425], [-8.685, 3.466, 15.157], [-10.02, 0.586, 15.264], [-0.244, 1.591, 15.328], [-1.406, 4.251, 15.474], [-5.524, 2.521, 15.269], [-12.291, 0.218, 17.37], [-8.034, 2.062, 17.265], [-3.802, 3.943, 17.486], [-11.074, 3.065, 17.306], [-6.797, 4.939, 17.331], [-2.573, 1.262, 17.375], [-0.193, 1.631, 19.396], [-8.703, 3.475, 19.331], [-4.452, -0.181, 19.498], [-1.43, 4.298, 19.426], [-9.934, 0.616, 19.368], [-5.702, 2.469, 19.403], [-12.282, 0.223, 21.422], [-8.064, 2.087, 21.393], [-3.812, 3.912, 21.502], [-11.062, 3.094, 21.41], [-6.826, 4.943, 21.439], [-2.555, 1.253, 21.483], [-0.201, 1.636, 23.419], [-8.735, 3.54, 23.412], [-4.433, -0.206, 23.54], [-1.413, 4.284, 23.576], [-9.942, 0.684, 23.548], [-5.746, 2.487, 23.545]]}}], "notes_on_the_results": {"notes": ["the search could add or remove atoms at the chemical potentials given, as if from a reservoir, and the interface energy includes what that gained; had the two crystals been their only source, with pure elements left over, the same cells would give 1.53 J/m², or less if those elements reacted in turn"]}, "run_times": ["structure search with the learned potential PET-MAD, 4 runs (172 to 190 atoms): 921 to 1,133 s each on 16 vCPUs (AMD EPYC).", "r²SCAN relaxation in our DFT code, 3 runs (172 to 190 atoms): 618 to 1,540 s each on 16 vCPUs (Intel Xeon).", "r²SCAN single point in our DFT code (172 atoms): 1,580 s on 16 vCPUs (Intel Xeon).", "r²SCAN single point in our DFT code, 2 runs (182 to 190 atoms): 321 to 335 s each on 16 vCPUs (Intel Xeon)."]}